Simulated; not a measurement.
{"formula": "Er5NiPb3", "space_group": "P6_3/mcm", "property": "optical response and colour of a metal", "method": {"name": "r²SCAN", "program": "our DFT code", "known_error": "In our tests on 21 metals, its reflectance near 633 nm missed the measured one by 4 percentage points in the median, but by 19 to 28 in copper, TiN and AuAl₂, and in an earlier test by 38 in VN."}, "notes": ["The spectrum is that of independent particles, without local fields or spin–orbit coupling. The free electrons' damping isn't calculated, but taken as 0.1 eV. The transitions between bands are smeared by 0.1 eV, and their lifetimes, which would smooth peaks and dips, are left out.", "A reflectance is a flat surface's at normal incidence, and the colour is that of its mirror reflection in daylight. They and ε are means over polarisations. The film is free-standing and has that mean ε, and the sunlight is AM1.5G. The sphere is far smaller than the wavelength, and a value for a range is a mean over photon energy. The dip is the lowest clear local minimum from 390 to 750 nm, and its place is only rough.", "The 4f electrons of Er are held in the core, so every transition from or to them is missing.", "The lowest plasmon is taken as the first energy at which ε₁ rises through zero with an ε₂ under 2, or under 5 if that zero is sharp. The strongest peak of energy loss can lie far higher. Over 8 eV ε₁ often grazes zero, so the plasmon can be many eV wide, and another zero could have counted. Its energy hasn't been tested against measurement.", "The remaining notes are on the crystal's structure and ground state.", "Er is calculated as trivalent, with its 4f electrons held in the core, so their moment and levels are left out. Its PAW file is pslibrary's, regenerated with an added f projector that was set by agreement with VASP.", "The ground state's values with spin–orbit coupling are our DFT code's without it, plus the changes that VASP finds in r²SCAN, since our DFT code can't add it with our PAW files that hold 4f electrons in the core."], "structure": {"cell": {"a": 9.007, "c": 6.637}, "sites": [["Er", "4d", "1/3", "2/3", 0], ["Er", "6g", 0.236, 0, 0.25], ["Ni", "2b", 0, 0, 0], ["Pb", "6g", 0.5997, 0, 0.25]], "relaxed_in": "r²SCAN", "starting_structure": "a calculated one from the Materials Project"}, "values": {"unscreened_plasma_energy_of_free_electrons_eV": 2.37, "least_unscreened_plasma_energy_over_polarisations_eV": 1.85, "polarisation_of_plasmon_and_onset": "along c", "lowest_plasmon_eV": 13.07, "interband_onset_eV": null, "reflectance_percent": {"450 nm": 51, "550 nm": 44, "633 nm": 50, "650 nm": 50}, "permittivity_at_633_nm": {"ε1": 2.4, "ε2": 17}, "dip_in_reflectance": {"wavelength_nm": 550, "reflectance_percent": 44}, "interband_ε2": {"0.5 eV": 54, "0.75 eV": 39, "1 eV": 25, "1.25 eV": 20, "1.5 eV": 19, "2 eV": 17, "3 eV": 12, "5 eV": 9.1}, "colour_CIELAB": {"L*": 74, "a*": 5, "b*": -4, "C*": 6}, "sunlight_absorbed_by_an_opaque_piece_percent": 48, "daylight_through_a_10_nm_film_percent": 28, "width_of_hyperbolic_range_eV": 0.0, "absorption_of_a_small_sphere_in_water_um2_per_um3": {"400 to 700 nm": 15, "700 to 1350 nm": 6.3}, "mean_interband_ε2_from_800_to_2500_nm": 29}, "ground_state": {"method": "r²SCAN", "program": "our DFT code", "energy_above_hull_meV_per_atom": 11, "magnetic_order_without_4f_moments": "none"}, "notes_on_the_results": {"notes": ["The free electrons' plasma energy is 2.37 eV (1.8 across c and 3.2 along c). The plasmon is given for light polarised along c, where the crystal conducts best. That polarisation's ε₁ first rises through zero at 0.93 eV, but with an ε₂ of 21 that is too damped to count as a plasmon. The lowest zero that is sharp, or has little loss, is the plasmon at 13.07 eV.", "For light polarised along c, the ε₂ of the transitions between bands is already over 1 at 0.3 eV, the lowest energy that is looked at, so no onset is given. A clear window, in which it stays under 1 just above the plasmon, is looked for only where the plasmon lies under 5 eV.", "At 633 nm, by axis, ε is 5.0 + 18i across c and −2.9 + 16i along c. Depending on the polarisation, it reflects 48% across c and 54% along c, a contrast of 6 points.", "The absorption of a small sphere of it in water has no strong, clear peak between 0.5 and 5 eV, but rises to 56 μm² per μm³ by 5 eV. The sphere's plasmon needs ε₁ near −3.5 and a small ε₂.", "From 1.70 eV to 2.12 eV, ε₁ is negative for one polarisation and positive for another, and that is the widest of several such stretches. But to count as hyperbolic it has to be larger in size than ε₂ in both, and no such range is 0.05 eV wide. Within that stretch it comes nearest at 1.84 eV, where ε is 5.9 + 17i across c and −4.4 + 20i along c."]}, "run_times": {"this_property": ["Our DFT code, r²SCAN single point with independent-particle optics (18 atoms, 175 k-points, 305 bands, k·p interpolation between the k-points): 5.0 min on 4 vCPUs (AMD EPYC)."]}}